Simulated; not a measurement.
{"title": "Diffusion of Ir through ScAl, by Sc vacancies", "series": ["Guests in ScAl, on the Sc site", "Ir in intermetallic compounds, on a host atom's site"], "method": "Plane-wave PAW DFT in our DFT code, in a neutral periodic cell of the ideal crystal, of fixed size, at 0 K, with no zero-point energy or spin–orbit coupling. The learned potential PET-OMat-S 1.0 proposed starting structures, and gives none of the values. r²SCAN relaxed them with quicker settings: a 2×2×2 k-mesh, a smearing of 0.2 eV, coarser grids, larger cores for a host's late metals, and plane waves that fade out around 390 eV. r²SCAN's energies are single points at those structures, on a 5×5×5 mesh (interpolated from a coarser one) with that cutoff at 570 eV and a search for lower electronic and magnetic states, and are extrapolated from a smearing of 0.1 eV to none. PBEsol, RPBE and optB86b-vdW gave single points on the coarse mesh, with spin only where r²SCAN has moments and with those structures stretched to each one's own lattice, and take r²SCAN's correction for the mesh.", "search": "The potential found 8 forms and tried 62 paths between them. r²SCAN then made 9 relaxations, screened the saddles that could matter by single points, and made 6 climbing-image elastic bands, from bent starts. No saddle's vibrations were calculated. The search allows one vacancy, within 6.1 Å of the guest, and at most one host atom on a wrong site, so it leaves out clusters of vacancies. This is diffusion through the perfect lattice, while in a real film grain boundaries are often much faster.", "definitions": "The migration barrier is the highest saddle of the lowest path found on which the guest can travel without end, over the defect's lowest form. The pair has to travel as a whole, so the vacancy must also get round the guest, or leave it and come back. A binding energy is positive where the two attract. The activation energies are the highest saddle over the lone guest on its site, with and without the cost of making the vacancy, and hold at low temperature while few guests are paired. But where a vacancy costs less than the binding energy, most guests on these sites are paired in equilibrium, so the one with equilibrium vacancies counts from the pair, and equals the migration barrier. Clusters aren't allowed for. A guest that prefers another sort of site has to pay that difference too. A removed host atom goes to a reservoir at either of two limits. Each is where the host meets that pure element (hexagonal close-packed Sc; face-centred cubic Al) or, if that comes first, where the other element's vacancies cost nothing. Each method has its own limits, which are named as in r²SCAN. These are outer bounds, which ignore antisites, the host's other compounds and any that the guest would form. A relaxation volume is by how much the defect would swell a free crystal, and directions are on the conventional cell's three axes.", "known_errors": "Against measurements, the main method's activation energies with equilibrium vacancies, taken at a pure element's chemical potential or midway between the two and not at these records' narrower limits, were 51% off on average (2.25 eV, and at worst 101% too high, for Mo in MoSi₂) for 10 cases in TiC, ZrC, NbC, NiAl, MoSi₂, TiSi₂, CoSi₂ and TiN, and 9 were too high. That misses our mark for the values. The other functionals erred alike. The cell's size and the search's limits explain a part. The rest, which wasn't tested, is probably that real samples are off stoichiometry, and diffuse by clusters of defects or along boundaries. So diffusion in a real film may be many decades faster. The barrier wasn't checked apart from the other terms. In tests, a final mesh 1.6 times as dense moved 9 barriers by 0.01 eV on average (0.4% of their size, and 0.03 eV at most), and 21 vacancies' formation energies by 0.03 eV on average (1.4% of their size, and 0.13 eV at most). Cells of twice the size moved 14 barriers by 0.09 eV on average (3.0% of their size, and 0.39 eV at most), and 12 vacancies' formation energies by 0.07 eV on average (2.3% of their size, and 0.29 eV at most). VASP in our DFT code's place moved 7 barriers by 0.01 eV on average (0.3% of their size, and 0.02 eV at most), and 4 vacancies' formation energies by 0.01 eV on average (0.3% of their size, and 0.02 eV at most). The search can miss a lower path or form. Of 53 routes that a test searched again, twice as hard and with other potentials, 4 ended with a saddle or a resting form over 0.1 eV lower, and 2 with one that much higher, by up to 23% of the barrier. Binding energies are less sure in proportion. The denser mesh moved 7 of them by 0.03 eV on average (9% of their size, and 0.06 eV at most), and the larger cells moved 10 by 0.04 eV (10%, and 0.14 eV at most).", "doubts": ["Some of these results are doubtful; see the notes after them."], "host": {"name": "ScAl", "structure": "CsCl type", "space_group": "Pm-3m (221)", "r²SCAN lattice constants, Å": [3.371, 3.371, 3.371], "r²SCAN bulk modulus, GPa": 81, "supercell": "108 sites, at least 14.3 Å from their images", "formation energy, eV per atom": {"r²SCAN": -0.49, "PBEsol": -0.47, "RPBE": -0.43, "optB86b-vdW": -0.48}, "r²SCAN mean Bader charges, e": {"Sc": 1.28, "Al": -1.28}, "r²SCAN chemical potentials, in eV from the pure elements'": {"Sc-rich": {"Sc": 0.0, "Al": -0.98}, "Al-rich": {"Sc": -0.98, "Al": 0.0}}}, "values": {"vacancy's formation energy, eV": {"against pure Sc": {"r²SCAN": 1.25, "PBEsol": 1.28, "RPBE": 1.04, "optB86b-vdW": 1.15}, "Sc-rich": {"r²SCAN": 1.25, "PBEsol": 1.28, "RPBE": 1.04, "optB86b-vdW": 1.15}, "Al-rich": {"r²SCAN": 0.26, "PBEsol": 0.35, "RPBE": 0.17, "optB86b-vdW": 0.2}}, "activation energy with equilibrium vacancies, eV": {"Sc-rich": {"r²SCAN": 2.48, "PBEsol": 2.49, "RPBE": 2.06, "optB86b-vdW": 2.23}, "Al-rich": {"r²SCAN": 1.5, "PBEsol": 1.56, "RPBE": 1.19, "optB86b-vdW": 1.28}}, "binding energy of the lowest pair, eV": {"r²SCAN": 0.15, "RPBE": 0.14}, "activation energy at a fixed concentration of vacancies, eV": {"r²SCAN": 1.23, "PBEsol": 1.21, "RPBE": 1.02, "optB86b-vdW": 1.09}, "r²SCAN binding energy of a pair 4.77 Å apart, partly with the quicker settings, eV": -0.33, "the path's highest hop that moves the guest": {"in which": "an atom of Al moves 2.41 Å and the guest moves 2.29 Å", "its top over the lowest pair, eV": {"r²SCAN": 1.39, "PBEsol": 1.33, "RPBE": 1.15, "optB86b-vdW": 1.21}}, "directions": "That barrier is for travel in all three dimensions."}, "the lowest form, in r²SCAN": {"form": "The guest is on a site of Sc, 0.18 Å from its centre. Empty site: Sc (3.2 Å from the guest).", "guest's nearest atoms' distances, Å": {"Al": [2.59, 2.59, 2.59, 2.59, 2.63, 2.63, 2.63, 2.63], "Sc": [3.35, 3.36, 3.36, 3.36]}, "guest's Bader charge, e": -4.09, "guest's Bader volume, Å³": 35.0, "guest's moment, μB": 0.0, "relaxation volume, Å³": -18.7, "atoms around the guest (x y z from it, Å)": "Al -1.43 1.43 1.62; Al -1.43 -1.43 1.62; Al 1.43 1.43 1.62; Al 1.43 -1.43 1.62; Al -1.46 1.46 -1.63; Al -1.46 -1.46 -1.63; Al 1.46 1.46 -1.63; Al 1.46 -1.46 -1.63; Sc -3.35 0.00 -0.07; Sc 0.00 3.35 -0.07; Sc 3.36 0.00 -0.07; Sc 0.00 -3.36 -0.07"}, "the highest saddle, in r²SCAN": {"on a hop in which": "an atom of Al moves 2.41 Å and the guest moves 2.29 Å", "guest's nearest atoms' distances, Å": {"Al": [2.41, 2.53, 2.53, 2.66], "Sc": [2.68, 2.91, 2.91]}, "guest's moment, μB": 0.0, "relaxation volume, Å³": -9.5, "atoms around the guest (x y z from it, Å)": "Al 1.68 0.36 1.69; Al -2.46 -0.30 0.48; Al 0.49 -0.30 -2.46; Al 0.52 2.56 0.52; Sc -0.91 -2.35 -0.91; Sc -0.99 1.11 2.50; Sc 2.50 1.11 -0.99; Sc -0.79 -2.04 2.27; Sc 2.28 -2.04 -0.80; Al -2.39 -0.29 -2.39"}, "path": {"about": "Energies here are r²SCAN's with the quicker settings, over form A, which is the lowest with the final ones. These hops can be repeated without end, and each round advances the guest by 2.38 Å along [1 -1 0] on average.", "forms": {"A": {"energy, eV": 0.0, "form": "The guest is on a site of Sc, 0.18 Å from its centre. Empty site: Sc (3.2 Å from the guest)."}, "B": {"energy, eV": 0.08, "form": "The guest is on a site of Al, 0.17 Å from its centre. Empty or shared site: Sc (2.8 Å from the guest). An atom of Al (2.8 Å from the guest) stands on a site of Sc."}, "C": {"energy, eV": 0.37, "form": "The guest is on a site of Al, 0.15 Å from its centre. Empty or shared site: Sc (2.8 Å from the guest). An atom of Al (2.7 Å from the guest) stands on a site of Sc."}, "D": {"energy, eV": 0.48, "form": "The guest is on a site of Sc, 0.62 Å from its centre. Empty site: Sc (4.1 Å from the guest)."}}, "hops": [{"from": "B", "to": "C", "in which": "an atom of Sc moves 3.58 Å", "top, eV": 0.86}, {"from": "C", "to": "D", "in which": "an atom of Al moves 2.41 Å and the guest moves 2.29 Å", "top, eV": 1.42}, {"from": "D", "to": "C", "in which": "an atom of Al moves 2.41 Å and the guest moves 2.29 Å", "top, eV": 1.42}, {"from": "C", "to": "C", "in which": "an atom of Al moves 2.07 Å and an atom of Al moves 2.07 Å", "top, eV": 0.62}, {"from": "C", "to": "B", "in which": "an atom of Sc moves 3.58 Å", "top, eV": 0.86}]}, "notes_on_the_results": {"doubts": ["In r²SCAN the guest and a vacancy on the Sc sites still repel by 0.33 eV when 4.77 Å apart. If that comes from the cell's size, that site's solution, binding and activation energies are off by up to as much."]}, "run_times": ["r²SCAN relaxation of the perfect supercell, in our DFT code (108 atoms): 83 s on 16 vCPUs (AMD EPYC).", "r²SCAN single points at the full cutoff, on the fine mesh with a search for lower electronic states, and on the coarse mesh, in our DFT code, 7 runs (107 to 108 atoms): 34 to 48 s each on one H100.", "single points in PBEsol, RPBE, optB86b-vdW, in our DFT code, 4 runs (107 to 108 atoms): 10 to 36 s each on one H100.", "relaxations of a reference crystal or molecule in each functional, in our DFT code, 8 runs (1 to 2 atoms): 6 to 34 s each on 8 vCPUs (AMD EPYC, AMD EPYC 9755).", "a search for forms and paths with the learned potential PET-OMat-S 1.0, which only proposes structures (107 atoms): 477 s on 8 vCPUs (AMD EPYC).", "a stretch of the search for the lowest path, which is many r²SCAN relaxations and elastic bands, in our DFT code (107 atoms): 157 s on one H100.", "a search for single sites' forms with the learned potential PET-OMat-S 1.0, which only proposes structures, 2 runs (107 to 108 atoms): 45 to 115 s each on 4 vCPUs (AMD EPYC, Intel Xeon).", "r²SCAN relaxations of one site, in our DFT code, 2 runs (107 to 108 atoms): 159 to 356 s each on 8 vCPUs (AMD EPYC, AMD EPYC 9755)."]}